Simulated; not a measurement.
{"formula": "Na2TlTiCl6", "space_group": "P1", "property": "effective masses", "method": {"name": "r²SCAN+U+rVV10 without spin–orbit coupling or phonons, as the bare bands' conductivity masses, averaged over each edge's carriers at 300 K", "program": "The DFT code and BoltzTraP2 26.3.1"}, "notes": ["A carrier's mass is the harmonic mean over directions.", "The distance to the next band is the least at one k-point, among the states within 0.1 eV of the edge.", "A density-of-states mass is that of one band with both spins which would hold as many carriers.", "The moments are held in their order, which a real crystal may have lost at 300 K. Another order, even of nearly the same energy, can halve or double a heavy mass.", "These masses can depend strongly on the U, and with the same U two codes differed by a quarter in one of our tests. Real carriers in such a crystal may hop as small polarons, which are left out.", "Coordinates of k are in the reciprocal axes of the conventional cell.", "The remaining notes are on the crystal's structure and ground state.", "In our tests on five chlorides and bromides, the gap in r²SCAN with a U was up to 1.5 eV too narrow.", "r²SCAN+U+rVV10 can choose the wrong magnetic order, or give one to a crystal that really has none.", "A U can give moments to a compound with one d electron that really has none, as it does the metal SrVO₃, and VO₂, whose ions really pair.", "With a U, an order of the d orbitals can distort a crystal far more than it really does."], "caution": "Some of these results are doubtful; see the notes after them.", "structure": {"cell": {"a": 6.826, "b": 6.893, "c": 7.434, "alpha": 90.52, "beta": 117.07, "gamma": 119.41}, "sites": [["Na", "1a", 0, 0, 0], ["Na", "1a", 0.047, 0.5278, 0.5693], ["Tl", "1a", 0.4288, 0.7124, 0.148], ["Ti", "1a", 0.3871, 0.1931, 0.5771], ["Cl", "1a", 0.1706, 0.361, 0.335], ["Cl", "1a", 0.2247, 0.2594, 0.7894], ["Cl", "1a", 0.5287, 0.1678, 0.3349], ["Cl", "1a", 0.5314, 0.9745, 0.7918], ["Cl", "1a", 0.8192, 0.567, 0.7872], ["Cl", "1a", 0.9742, 0.8112, 0.3339]], "relaxed_in": "r²SCAN+U+rVV10 (U = 1.4 eV on Ti)", "starting_structure": "a calculated one from the Alexandria database"}, "values": {"electron_mass_mₑ": 14, "electron_masses_by_direction_mₑ": {"at 21° from [01−1]": 9.5, "at 25° from [111]": 15, "at 7° from [1−10]": 20}, "electron_density_of_states_mass_mₑ": 7.0, "effective_density_of_conduction_states_at_300_K_per_cm3": 4.6e+20, "conduction_bottom_at": "zone-boundary point k = (0.5, −0.5, 0)", "distance_to_the_next_conduction_band_of_its_spin_eV": 0.01, "distance_to_the_conduction_bottom_of_the_other_spin_eV": 0.63, "hole_mass_mₑ": 3.4, "hole_masses_by_direction_mₑ": {"at 18° from the normal to the bc plane": 2.0, "at 12° from [1−1−1]": 3.3, "at 19° from [01−1]": 13}, "hole_density_of_states_mass_mₑ": 2.3, "effective_density_of_valence_states_at_300_K_per_cm3": 9e+19, "valence_top_at": "zone-boundary point k = (0.5, 0, 0)", "distance_to_the_next_valence_band_of_its_spin_eV": 1.2, "distance_to_the_valence_top_of_the_other_spin_eV": 1.17}, "ground_state": {"method": "r²SCAN+U+rVV10", "program": "dft", "energy_above_hull_meV_per_atom": 40, "magnetic_order": "ferromagnetic", "kind_of_order_is_decided_in_this_method": false}, "notes_on_the_results": {"notes": ["HSE06 puts the conduction bottom at zone-boundary point k = (0, 0.5, 0), so the electrons' masses may differ from these.", "The remaining notes are on the crystal's structure and ground state.", "The crystal's relaxation began in space group R3 with 10 atoms in the primitive cell, and didn't keep that symmetry.", "The magnetic order is undecided, since the lowest states are too close to rank with confidence.", "The gap depends on the order: in r²SCAN+U+rVV10 and on the same k-points, another state, with opposed spins and no net moment, has a gap that is 0.12 eV wider."], "on_the_method": {"known_error": "We have no test on magnets or on bands as narrow as its electrons' and holes', whose masses depend strongly on the functional and the U, and whose real carriers often hop as small polarons."}}, "run_times": {"this_property": ["r²SCAN+U+rVV10 single point with band energies, 4 runs (10 atoms, 180 k-points, spin-polarised): from 33 s to 89 s (both of those: bands at 320 k-points) on 16 vCPUs, summing to 4.2 min.", "BoltzTraP2, band interpolation and Boltzmann transport (10 atoms, 3 bands, 381 irreducible k-points): 4 s on 4 vCPUs (AMD EPYC).", "Together these used 67 vCPU-minutes."]}}